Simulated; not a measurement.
{"formula": "NaBa2Al2H11", "space_group": "I4/mmm", "property": "refractive index and optical absorption", "method": {"name": "r²SCAN by independent particles, moved to HSE06's gap, without excitons, local fields, phonons or spin–orbit coupling", "program": "dft", "known_error": "In our tests on 54 crystals with direct gaps over 1.2 eV, it missed the refractive index measured below the gap by 3% on average, while Abbe numbers were about a quarter too high, and absorption near the edge was often only half the measured."}, "notes": ["The onsets share the error of HSE06's gap. In our tests on 150 semiconductors to which it gave 1 to 4 eV, HSE06 missed the measured gap by 0.3 eV on average, and was up to about 1 eV too narrow in ionic ones.", "The remaining notes are on the crystal's structure and ground state.", "The gap in r²SCAN is typically 20 to 30% too narrow, by our tests."], "values": {"refractive_index_at_long_wavelengths": 1.86, "electronic_permittivity": 3.45, "refractive_index_at_589_nm": 1.92, "refractive_index_at_589_nm_by_polarisation": {"across c": 1.93, "along c": 1.88}, "birefringence_at_long_wavelengths": 0.041, "birefringence_at_589_nm": 0.052, "abbe_number": 21, "onset_of_direct_absorption_at_1_per_μm_eV": 3.89, "onset_above_band_gap_eV": 0.39, "onset_of_direct_absorption_at_10_per_μm_eV": 4.86, "direct_absorption_at_589_nm_per_μm": 0, "efficiency_of_an_ideal_solar_cell_0.5_μm_thick_by_direct_absorption_percent": 0.1}, "structure": {"cell": {"a": 5.581, "c": 14.243}, "sites": [["Na", "2a", 0, 0, 0], ["Ba", "4d", 0, 0.5, 0.25], ["Al", "4e", 0, 0, 0.3846], ["H", "2b", 0, 0, 0.5], ["H", "4e", 0, 0, 0.2588], ["H", "16m", 0.2212, 0.2212, 0.3774]], "relaxed_in": "r²SCAN", "starting_structure": "a calculated one, made by putting other elements into a structure from the Materials Project or the Crystallography Open Database and relaxing it with the learned potential PET-OMat"}, "ground_state": {"method": "r²SCAN", "program": "dft", "energy_above_hull_meV_per_atom": 26, "magnetic_order": "none"}, "notes_on_the_results": {"notes": ["Every transition is moved up by 0.44 eV, which makes the least direct gap 3.51 eV, as in HSE06. That is also its band gap.", "The transition across r²SCAN's least direct gap, at Γ, is forbidden or nearly so: its Kane energy 2|p|²/m is under 0.01 eV. The first transition at that point whose mean Kane energy is 1 eV or more lies 2.10 eV higher.", "Direct absorption that is under 1 per μm, but can still matter in a thick piece, begins at the least direct gap of 3.51 eV.", "Some polarisation reaches 1 per μm at 3.89 eV, and at 4.67 eV all of them do, a spread of 0.79 eV. By axis, it is first reached at 3.89 eV across c and 4.67 eV along c.", "Up to 11 eV, the mean ε₂, smoothed by 0.1 eV, has a peak of 6.1 at 7.0 eV."]}, "run_times": {"this_property": ["HSE06 single point with band energies (16 atoms, 32 k-points, bands at 1 k-point): 8 s on 16 vCPUs (Intel Xeon Platinum 8375C).", "r²SCAN single point with independent-particle optics (16 atoms, 75 k-points, 81 bands, k·p interpolation between the k-points): 36 s on 4 vCPUs (Intel Xeon).", "r²SCAN single point with independent-particle optics (16 atoms, 75 k-points, 1 k-point for the optics, 36 empty bands): 11 s on 4 vCPUs (Intel Xeon).", "Together these used 5.3 vCPU-minutes."]}}